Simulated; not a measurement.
{"formula": "SrGa2S4", "space_group": "Fddd", "property": "the gap in a hybrid whose exact exchange follows the crystal's screening at every distance", "method": {"name": "a range-separated dielectric-dependent hybrid, starting from the crystal as relaxed in r²SCAN", "program": "dft", "run_in": "DD-RSH-CAM with spin–orbit coupling", "in_general": "DD-RSH-CAM (Chen et al., 2018, Phys. Rev. Materials 2, 073803) has full exact exchange at short range, and at long range a share 1/ε∞, by r²SCAN. Elements beyond Ni bring spin–orbit coupling, except beside some lanthanides. Zero-point motion is omitted. On 37 semiconductors without O or Cu, at measured cells, its mean error was 0.16 eV, and plain HSE06's 0.22. Many oxides' gaps are 0.5 to 1 eV too wide. The DFT code gives the permittivity, the screening and the levels. Our own scripts fit the range, and find the band edges, taking levels between the k-mesh's points from a like hybrid of shorter range."}, "notes": ["The DFT code calculated the crystal as relaxed in r²SCAN, with no atom moved, and made its orbitals self-consistent in the dielectric-dependent hybrid DD-RSH-CAM. Here its share of exact exchange falls from 100% at short range to 20.7% at long range, and the rest is PBE's. The share is half way down when two electrons are 0.38 Å apart."], "values": {"band_gap_by_DD-RSH-CAM_in_eV": 4.8, "excess_of_the_least_direct_gap_over_the_band_gap_by_DD-RSH-CAM_in_eV": 0.01, "electronic_permittivity_by_r²SCAN": 4.83, "inverse_range_of_the_screening_in_Å⁻¹": 1.24}, "structure": {"origin_choice": 2, "cell": {"a": 12.257, "b": 20.592, "c": 21.041}, "sites": [["Sr", "8a", 0.125, 0.125, 0.125], ["Sr", "8b", 0.125, 0.125, 0.625], ["Sr", "16g", 0.125, 0.125, 0.3733], ["Ga", "32h", 0.0858, 0.3037, 0.2498], ["Ga", "32h", 0.1235, 0.2627, 0.7505], ["S", "32h", 0.0011, 0, 0.9182], ["S", "32h", 0.0012, 0.2503, 0.6685], ["S", "32h", 0.0062, 0.3451, 0.499], ["S", "32h", 0.0149, 0.0773, 0.751]], "relaxed_in": "r²SCAN", "starting_structure": "a calculated one from the Materials Project"}, "notes_on_the_results": {"notes": ["The share at long range is the inverse of the electronic permittivity, which by perturbation theory in r²SCAN is 4.83, the mean of the principal values 4.33, 4.88 and 5.28.", "The inverse range, μ = 1.24 Å⁻¹, is fitted to the screening, as calculated at 3004 wavevectors in the random-phase approximation on r²SCAN's bands.", "Band gap in DD-RSH-CAM, with spin–orbit coupling: 4.80 eV, indirect, from a point near k = (0, 0.67, 0) to a point near k = (0, 0.33, 0). At their nearest, the two edges' k-points lie 0.10 Å⁻¹ apart. The least direct gap is 4.82 eV, at a point near k = (0, 0.33, 0). Without the coupling the band gap is 4.81 eV. Here k is in the reciprocal axes of the conventional cell."]}, "run_times": {"this_calculation": ["r²SCAN DFPT permittivity and Born charges with their ground state (56 atoms, 2×2×2 k-mesh, 2×2×2 k-mesh for the density and further k-points of its own for the field's response): 3.0 min on 16 vCPUs (Intel Xeon).", "RPA@r²SCAN dielectric matrix at one q-point with its ground state (56 atoms, 1 k-point, 5,539 empty bands, 100 eV screening cutoff): 17 min on 16 vCPUs (AMD EPYC).", "DD-RSH-CAM single point (56 atoms, 4 k-points): 4.3 min on 32 vCPUs (Intel Xeon).", "DD-RSH-CAM's screened stand-in single point with band energies (56 atoms, 4 k-points, bands at 5 k-points): 6.4 min on 32 vCPUs (AMD EPYC).", "r²SCAN+SOC single point with band energies (56 atoms, 4 k-points, with a search for the band edges over many further k-points): 2.0 min on 16 vCPUs (Intel Xeon).", "DD-RSH-CAM+SOC single point (56 atoms, 4 k-points): 3.6 h on 32 vCPUs (Intel Xeon).", "DD-RSH-CAM's screened stand-in+SOC single point with band energies (56 atoms, 4 k-points, bands at 4 k-points): 2.0 h on 32 vCPUs (AMD EPYC).", "Together these used 190 vCPU-hours."]}}